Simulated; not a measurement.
{"formula": "RbZnCrCl6", "space_group": "P312", "property": "relaxed structure and formation energy", "method": {"name": "r²SCAN+U+rVV10 (U = 1 eV on Cr)", "program": "dft", "known_error": "On oxides and halides with a U in our tests, it missed measured formation enthalpies by 0.03 eV per atom and volumes by 2% on average. Its competing phases and elements may have used any of our builds. Put on one zero, their energies agreed within 0.13 meV per atom in nine of ten, but about one magnetic run in fifty ended in another state."}, "notes": ["A learned potential took the relaxation's first steps, and DFT finished it. No distortion of lower symmetry was looked for, except any that an order of spins or orbitals brings, so the crystal may be unstable against one.", "The hull is built from a list of measured and predicted phases of these elements, in the same method. Most of those were relaxed by a learned potential and then loosely by DFT, which in a few left the potential's cell as it was.", "The energies of the metals with a U, and of O₂, F₂ and Cl₂, each have a shift that is fitted to measured formation enthalpies.", "The formation energy is relative to bcc Rb, hcp Zn, Cr's fitted energy and Cl₂'s fitted energy.", "Our list of phases has no other structure of this formula, so none was compared.", "In our tests on five chlorides and bromides, the gap in r²SCAN with a U was up to 1.5 eV too narrow.", "r²SCAN+U+rVV10 can choose the wrong magnetic order, or give one to a crystal that really has none."], "caution": "Some of these results are doubtful; see the notes after them.", "values": {"formation_energy_eV_per_atom": -1.582, "energy_above_hull_meV_per_atom": 37, "band_gap_eV": 2.94, "gap_is_direct": false, "least_direct_gap_eV": 2.95, "density_g_per_cm3": 2.82, "volume_Å3_per_atom": 27.16, "magnetic_order": "ferromagnetic", "kind_of_order_is_decided_in_this_method": false, "net_moment_μB_per_formula_unit": 3.0, "dimensions_of_bonding": 3, "is_polar": false, "nearest_neighbours_Å": {"Cr–Cl": 2.36, "Zn–Cl": 2.45, "Rb–Cl": 3.23}, "neighbours": {"Rb": "6 Cl at 3.23 Å", "Zn": "6 Cl at 2.45 Å [ZnCl₆ octahedron, angles 82 to 95°]", "Cr": "6 Cl at 2.36 Å [CrCl₆ octahedron, angles 85 to 95°]", "Cl": "1 Cr at 2.36 Å, 1 Zn at 2.45 Å (Cr–Cl–Zn 97°) and 1 Rb at 3.23 Å"}, "shortest_distances_of_other_pairs_Å": {"Zn–Cr": 3.59}, "lowest_mixture_of_other_formulas": [{"formula": "Rb3Cr2Cl9", "space_group": "P6_3/mmc", "share_of_atoms": 0.518, "formation_energy_eV_per_atom": -1.846, "structure_is_by_analogy": true}, {"formula": "ZnCl2", "space_group": "P4_2/nmc", "share_of_atoms": 0.333, "formation_energy_eV_per_atom": -1.349, "structure_is_from": "the Materials Project"}, {"formula": "CrCl3", "space_group": "R-3", "share_of_atoms": 0.148, "formation_energy_eV_per_atom": -1.428, "structure_is_from": "the Materials Project"}], "energy_above_that_mixture_meV_per_atom": 37}, "structure": {"cell": {"a": 6.214, "c": 7.309}, "sites": [["Rb", "1a", 0, 0, 0], ["Zn", "1d", "1/3", "2/3", 0.5], ["Cr", "1f", "2/3", "1/3", 0.5], ["Cl", "6l", 0.3709, 0.011, 0.3138]], "relaxed_in": "r²SCAN+U+rVV10 (U = 1 eV on Cr)", "before_relaxation": {"source": "a calculated one from the Alexandria database", "space_group": "P312", "cell": {"a": 6.34, "c": 7.43}, "sites": [["Rb", "1a", 0, 0, 0], ["Zn", "1d", "1/3", "2/3", 0.5], ["Cr", "1f", "2/3", "1/3", 0.5], ["Cl", "6l", 0.3781, 0.0143, 0.3161]]}}, "notes_on_the_results": {"notes": ["Another state ties with parallel spins, which are shown by convention.", "The lowest orders that were compared lie within 1 meV per magnetic atom of each other, so in this method the crystal would order only below about 10 K, if at all, unless other pairs of spins couple more strongly.", "Through its 6 Cl, Zn shares edges with 3 Cr. Through its 6 Cl, Cr shares edges with 3 Zn. That count leaves out Rb.", "The magnetic order is undecided, since the lowest states are too close to rank with confidence.", "The gap depends on the order: in r²SCAN+U+rVV10 and on the same k-points, another state, with opposed spins and no net moment, has a gap that is 0.08 eV wider.", "Occupations of the d shells' natural orbitals, out of 1 for each spin, with U = 1 eV on Cr: Cr, majority 0.98 × 3, 0.37 × 2 and minority 0.25 × 2, 0.08 × 2, 0.07.", "The band gap is indirect, from a point near k = (0.33, 0.33, 0.03) to a point near k = (0.33, 0.29, 0.28). At their nearest, the two edges' k-points lie 0.22 Å⁻¹ apart. Both edges of the gap belong to the majority spin. The least direct gap within one spin lies at a point near k = (0.33, 0.33, 0.14). Here k is in the reciprocal axes of the conventional cell."]}, "run_times": {"relaxation_and_ground_state": ["The learned potential PET-OMat, first guess at the structure, which DFT may not use (9 atoms): 17 s on 4 vCPUs (AMD EPYC).", "r²SCAN+U+rVV10 single point, 5 runs (spin-polarised): from 11 s (9 atoms, 4×4×4 k-mesh, light settings) to 31 s (9 atoms, 192 k-points) on 4 vCPUs (Intel Xeon), summing to 1.8 min.", "r²SCAN+U+rVV10 single point, 3 runs (18 atoms, spin-polarised): from 10 s (32 k-points, light settings) to 26 s (96 k-points) on 16 vCPUs (Intel Xeon), summing to 49 s.", "r²SCAN+U+rVV10 relaxation (9 atoms, 48 k-points, spin-polarised, 5 steps): 10 s on 16 vCPUs (Intel Xeon).", "r²SCAN+U+rVV10 single point (9 atoms, 4×4×4 k-mesh, light settings): 16 s on 4 vCPUs (Intel Xeon).", "r²SCAN+U+rVV10 single point with band energies, 3 runs (9 atoms, 192 k-points, spin-polarised): from 15 s (bands at 24 k-points) to 29 s (bands at 56 k-points) on 16 vCPUs (Intel Xeon), summing to 64 s.", "Together these used 42 vCPU-minutes."]}}